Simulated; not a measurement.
{"formula": "Ca3Au4Sn2", "space_group": "C2/m", "property": "Bader charges", "method": {"name": "r²SCAN, with Bader's analysis of the density", "program": "our DFT code", "known_error": "In our tests on over 100 crystals, our DFT code's and VASP's mean charges of an element differed by 0.01 e in the median, and by about 0.3 e at most, in perchlorates, where our DFT code's match a calculation with all the electrons."}, "notes": ["Sites are numbered by element in the order of the structure's list, and are given only where an element's atoms differ by 0.05 e or more.", "A Bader charge is not an oxidation state: in a salt it's usually smaller, and in an alloy it also counts how the atoms share the space.", "Our own script averages the atoms' charges, and gives any maximum of the density on a bond between two like atoms of a non-metal or metalloid to those atoms.", "Electrons between the atoms, as in an electride, count as an atom's unless the density has a maximum there.", "The values leave out spin–orbit coupling."], "structure": {"cell": {"a": 11.163, "b": 4.666, "c": 9.048, "beta": 115.48}, "sites": [["Ca", "2a", 0, 0, 0], ["Ca", "4i", 0.3567, 0, 0.3091], ["Au", "4i", 0.0824, 0, 0.4165], ["Au", "4i", 0.2792, 0, 0.9382], ["Sn", "4i", 0.3497, 0, 0.6829]], "relaxed_in": "r²SCAN", "starting_structure": "a calculated one from the Alexandria database"}, "values": {"mean_charges_e": {"Ca": 1.44, "Au": -1.08, "Sn": 0.0}, "charges_of_unlike_sites_e": {"Ca1": 1.47, "Ca2": 1.42, "Au1": -1.14, "Au2": -1.02}, "mean_basin_volumes_Å3": {"Ca": 14.1, "Au": 29.5, "Sn": 26.2}}, "ground_state": {"method": "r²SCAN", "program": "our DFT code", "energy_above_hull_meV_per_atom": 32, "magnetic_order": "none"}, "run_times": {"this_property": ["Our DFT code, r²SCAN single point with Bader charges (9 atoms, 432 k-points): 13 s on 16 vCPUs (AMD EPYC)."]}}